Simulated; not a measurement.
{"formula": "Y4CAsS2", "space_group": "I4/mmm", "property": "electric field gradients and quadrupole couplings", "method": {"name": "r²SCAN", "program": "dft", "known_error": "In our tests on 74 crystals, 83 quadrupole couplings of various elements lay typically 10% from the measured ones, and within 25% four times in five, though small ones can be far off."}, "notes": ["The gradients are for atoms at rest. Vzz is the tensor's principal value of largest size. A coupling is the size of eQVzz/h, for the isotope's tabulated quadrupole moment Q (Stone, IAEA, INDC(NDS)-0833, 2021). A site's number counts its element's sites in the structure's order."], "caution": "Some of these results are doubtful; see the notes after them.", "structure": {"cell": {"a": 5.547, "c": 10.938}, "sites": [["Y", "4c", 0, 0.5, 0], ["Y", "4e", 0, 0, 0.2233], ["C", "2a", 0, 0, 0], ["As", "2b", 0, 0, 0.5], ["S", "4d", 0, 0.5, 0.25]], "relaxed_in": "r²SCAN", "starting_structure": "a calculated one, made by putting other elements into a structure from the Materials Project or the Crystallography Open Database and relaxing it with the learned potential PET-OMat"}, "values": {"sites": {"Y1": {"Vzz_1e21_V_per_m2": 5.66, "asymmetry": 0.44}, "Y2": {"Vzz_1e21_V_per_m2": -9.18, "asymmetry": 0.0}, "C": {"Vzz_1e21_V_per_m2": -1.56, "asymmetry": 0.0}, "As": {"Vzz_1e21_V_per_m2": 9.05, "asymmetry": 0.0, "Vzz_axis": "along c (towards a neighbouring Y)", "isotope": "75As", "quadrupole_coupling_size_MHz": 68.1, "highest_NQR_line_MHz": 34.0}, "S": {"Vzz_1e21_V_per_m2": -1.83, "asymmetry": 0.0, "isotope": "33S", "quadrupole_coupling_size_MHz": 3.08, "highest_NQR_line_MHz": 1.54}}}, "ground_state": {"method": "r²SCAN", "program": "dft", "energy_above_hull_meV_per_atom": 109, "magnetic_order": "none"}, "notes_on_the_results": {"notes": ["By Löwdin's projections, As's p orbital along the axis of Vzz holds 1.33 electrons, and the two across it 1.38 each on average. These counts move charge from anions to cations, so they compare only between sites with like neighbours, and to about 0.03 electron. In our tests an imbalance of under 0.2 electron followed the gradient poorly.", "At Y1, Y2, C and S, a coarser mesh of k-points may change the gradient by up to a quarter, or by 0.04 × 10²¹ V/m² where it is small."]}, "run_times": {"this_property": ["r²SCAN single point with electric field gradients (8 atoms, 15×15×15 k-mesh): 9 s on 16 vCPUs (AMD EPYC).", "r²SCAN single point with electric field gradients (8 atoms, 1,024 k-points): 28 s on 4 vCPUs (Intel Xeon).", "r²SCAN single point (8 atoms, 600 k-points): 20 s on 4 vCPUs (Intel Xeon).", "Together these used 5.6 vCPU-minutes."]}}